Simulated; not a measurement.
{"formula": "Tl2TcI4Br2", "space_group": "C2/m", "property": "band gap", "method": {"name": "HSE06, without phonons or spin–orbit coupling", "program": "dft", "known_error": "In our one test on a magnet of a 4d or 5d metal HSE06's gap was about 2 eV wider than the measured one, and in 44 magnetic insulators of 3d metals it missed by 0.7 eV on average."}, "notes": ["Whether the gap is direct is judged in the zone of the magnetic cell, which is twice as large as the crystal's primitive cell and folds its bands.", "Spin–orbit coupling, which is left out, may change this gap.", "The remaining notes are on the crystal's structure and ground state.", "r²SCAN+rVV10 can choose the wrong magnetic order, or give one to a crystal that really has none."], "structure": {"cell": {"a": 12.617, "b": 7.814, "c": 7.967, "beta": 128.19}, "sites": [["Tl", "4i", 0.2493, 0, 0.7193], ["Tc", "2a", 0, 0, 0], ["I", "8j", 0.0337, 0.2455, 0.793], ["Br", "4i", 0.2487, 0, 0.2998]], "relaxed_in": "r²SCAN+rVV10", "starting_structure": "a calculated one from the Alexandria database"}, "values": {"band_gap_eV": 1.68, "gap_type": "direct", "least_direct_gap_eV": 1.68, "band_gap_with_spin_orbit_eV": null}, "ground_state": {"method": "r²SCAN+rVV10", "program": "dft", "energy_above_hull_meV_per_atom": 0, "band_gap_eV": 1.05, "band_gap_with_spin_orbit_eV": 0.95, "magnetic_order": "antiferromagnetic"}, "notes_on_the_results": {"notes": ["HSE06 with spin–orbit coupling isn't set up here for magnets. The change that the coupling makes in r²SCAN+rVV10 would leave a gap of 1.58 eV, but what it does to this partly filled shell there needn't hold in HSE06."]}, "run_times": {"this_property": ["HSE06 single point with band energies (18 atoms, 12 k-points, bands at 6 k-points, spin-polarised): 64 s on 16 vCPUs (AMD EPYC)."]}}